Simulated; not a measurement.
{"property": "adsorption energy", "adsorbate": "SiMe4", "adsorbate_name": "tetramethylsilane", "adsorbate_formula": "C4H12Si", "surface": "bare Cu(100)", "series": ["Adsorption of trimethylsilyl compounds, Me3SiX, on bare Cu(100), changing the group X", "Adsorption of the methylchlorosilanes on bare Cu(100), changing the number of Cl", "Adsorption of the methylsilanes on bare Cu(100), changing the number of methyl groups", "Adsorption of the compounds SiX4 on bare Cu(100), changing the ligands"], "definition": "The energy of the slab with one adsorbate, less those of the relaxed clean slab and the free adsorbate, so that a negative one means binding. It has no zero-point, thermal or spin–orbit term.", "method": "Plane-wave PAW DFT, with a dipole correction and Gaussian smearing of 0.2 eV, extrapolated to none. r²SCAN+rVV10 relaxed the slabs at a cutoff of 570 eV with a shifted 2×2 mesh, and their energies are single points with a shifted 4×4 mesh. rev-vdW-DF2 and vdW-DF2 each relaxed the lowest structure and its references again, with no search of its own (so a looser form may be lower in it) and with the slab scaled to its own lattice, at 510 eV (570 for vdW-DF2). The free adsorbate is in a box, at Γ with 0.01 eV of smearing, relaxed from a conformer that the learned potential OrbMol chose. The DFT code's cutoffs are the middle of a smooth edge, and its single points have its search for lower electronic states. The slab's runs have no spin.", "slab": "The slab was cut from the bulk crystal, with 4 atomic layers. The lowest 2 are held at the bulk's places. Its cell has 64 Cu, and one adsorbate on one side, which is 0.99 per nm².", "search": "The learned potential PET-MAD with D3 and another learned potential proposed poses from 240 starts and 48 further moves. DFT took a few steps in 10 trials, and went on to relax 4. The search was for the whole molecule, and didn't look for its reactions, whose products may lie much lower. Starts were put in contact, so a barrier may lie between the gas and a structure here.", "known_errors": "Against 16 measured energies of NH₃ and small organic molecules on Cu, Ag, Au and Pt, r²SCAN+rVV10 failed our check. It missed them by 0.22 eV on average (31% of their mean), always binding too strongly, and changes between like cases by 0.22 eV (42%). The other methods' errors in the energies were 11% in rev-vdW-DF2, 34% in vdW-DF2 and 55% in RPBE (4 cases). None of those adsorbates had Si. Against the RPA on its own structures, on Cu, Ru, Mo and TiN, r²SCAN+rVV10 bound molecules more strongly by 0.42 eV on average (44%, in 38 cases), and atoms and radicals by 0.45 eV (12%, in 17). rev-vdW-DF2 did so by 21% and 13%. In 70 random cases, two searches that were at least as thorough as this one differed by over 0.05 eV in five (by up to 1.2 eV, or about 50%), and in a sixth only one of them found a minimum with the molecule whole. So a lower structure is missed in a few per cent or more. In 25 cases, 1.3 to 2 times the area moved the energy by 0.02 eV on average (1%), and 0.19 at most. On ten metallic faces two more held layers moved CO's and O's energies by 0.06 eV on average (2%), and by 0.13 at most.", "adsorption_energy_eV": {"r²SCAN+rVV10": -0.5, "rev-vdW-DF2": -0.39, "vdW-DF2": -0.36}, "agreement": "The 3 functionals agree on the sign. They span 0.14 eV, or 28% of r²SCAN+rVV10's value.", "log10_of_the_desorption_rate_per_s": {"about": "Only an estimate, which takes the binding energy for the barrier. Its prefactor of 1e16 per second is assumed, and could be off by two or three powers of ten. Each 0.1 eV of error in the energy is about another, and r²SCAN+rVV10 mostly binds too strongly, so the true rate is probably higher, and may lie outside the range. A reaction may come first.", "150 °C": {"r²SCAN+rVV10": 10, "range_over_the_functionals": [10, 12]}, "300 °C": {"r²SCAN+rVV10": 12, "range_over_the_functionals": [12, 13]}}, "in_r²SCAN+rVV10": {"geometry": {"about": "A bond here is a distance within 0.4 Å of the sum of two covalent radii, or 0.3 Å with H, and a partial one within about 0.7 Å.", "binding": "Its H is near enough to the surface's Cu for a long or partial bond.", "bonds_to_the_surface": {"adsorbate H (which had bonds to 1 C) to surface Cu": {"ang": [2.31], "bond_index_ICOBI": [0.02]}}, "height_of_its_lowest_C_over_the_outermost_Cu_ang": 3.36, "its_most_changed_bonds_free_and_adsorbed_ang": {"C–H": [[1.092, 1.102], [1.092, 1.101], [1.092, 1.101], [1.092, 1.093]]}, "largest_move_in_the_slab_but_for_H_ang": {"Cu": 0.01}, "shortest_distance_to_its_periodic_images_ang": 5.43}, "parts_of_the_energy_eV": {"straining_the_slab": 0.0, "straining_the_adsorbate": 0.01, "between_its_periodic_images_without_the_slab": 0.0, "joining_the_two_in_those_shapes": -0.51}, "rVV10's_term_within_the_whole_eV": -0.34, "bader_charges_e": {"net_on_the_adsorbate's_atoms": -0.04, "at_its_closest_bonds_before_and_after": {"adsorbate H (which had bonds to 1 C)": [0.0, -0.03], "surface Cu": [-0.02, 0.0]}}, "dipole_of_the_free_adsorbate_debye": 0.0, "work_function_clean_and_covered_eV": [4.66, 4.25], "d_band_centre_of_the_clean_site_from_the_fermi_level_eV": {"Cu": -2.5}, "structure": {"about": "In Å, from the slab's nearest atom, with z along the outward normal.", "cell_ang": [[10.07, 0.0, 0.0], [0.0, 10.07, 0.0], [0.0, 0.0, 26.0]], "adsorbate": ["Si -1.73 0.83 4.02", "C -1.70 0.78 5.90", "H -1.41 -0.21 6.26", "H -2.69 1.01 6.31", "H -1.00 1.50 6.30", "C -2.95 -0.43 3.37", "H -3.97 -0.23 3.72", "H -2.99 -0.40 2.27", "H -2.69 -1.45 3.66", "C -2.23 2.54 3.44", "H -3.24 2.81 3.77", "H -2.23 2.57 2.34", "H -1.54 3.31 3.78", "C -0.02 0.43 3.36", "H 0.30 -0.59 3.61", "H 0.74 1.13 3.71", "H -0.03 0.49 2.26"], "nearest_atoms_of_the_slab": ["Cu 0.00 0.00 0.00", "Cu -2.52 2.52 0.00", "Cu -2.52 0.00 -0.01", "Cu 0.00 2.52 -0.01", "Cu -5.04 0.00 -0.01", "Cu -2.52 -2.52 -0.01", "Cu -2.52 5.04 0.00", "Cu 2.52 0.00 0.00", "Cu -5.04 2.52 -0.01", "Cu -5.04 -2.52 -0.01", "Cu 0.00 -2.52 -0.01"]}}, "as_the_other_functionals_relaxed_it": {"rev-vdW-DF2": {"lattice_longer_by_percent": 1.3, "binding": "No atom of it is within bonding distance of the surface, and it has no ordinary hydrogen bond.", "distance_from_its_H_to_Cu_ang": 2.41}, "vdW-DF2": {"lattice_longer_by_percent": 5.4, "binding": "No atom of it is within bonding distance of the surface, and it has no ordinary hydrogen bond.", "distance_from_its_H_to_Cu_ang": 2.63}}, "orbital_levels_from_the_vacuum_eV": {"about": "An empty level within 1.2 eV of the vacuum is left out.", "r²SCAN+rVV10": {"free_adsorbate": {"highest_filled": -7.26}}}, "runs_below": "They are those on the slab with its adsorbate, and any that ran out of memory. The references' had like inputs, and are left out with their warnings. The first steps were stopped after six on purpose, which the DFT code can call a failure.", "run_times": ["relaxations with a learned potential, and not DFT (81 atoms): 41 s on one shared H100.", "search for poses with the learned potential PET-MAD-S 1.6.0 and D3 (81 atoms): 868 s on 16 vCPUs (Intel Xeon).", "r²SCAN+rVV10 first steps from several poses in the DFT code, 3 runs (81 atoms): 593 to 1,789 s each on 8 vCPUs (Intel Xeon).", "r²SCAN+rVV10 relaxation, 4 runs (81 atoms): 226 to 307 s each on 8 vCPUs (Intel Xeon).", "r²SCAN+rVV10 single point, 3 runs (81 atoms): 435 to 1,492 s each on 16 vCPUs (Intel Xeon).", "rev-vdW-DF2 relaxation (81 atoms): 282 s on 8 vCPUs (AMD EPYC).", "rev-vdW-DF2 single point (81 atoms): 79 s on 16 vCPUs (AMD EPYC).", "vdW-DF2 relaxation (81 atoms): 486 s on 8 vCPUs (AMD EPYC).", "vdW-DF2 single point (81 atoms): 138 s on 16 vCPUs (Intel Xeon)."]}